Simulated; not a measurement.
{"formula": "CrMo2Te2Se4", "space_group": "Pc", "property": "electric field gradients and quadrupole couplings", "method": {"name": "r²SCAN+rVV10", "program": "dft", "known_error": "In our tests on 74 crystals, none a known magnet or with a U, 83 quadrupole couplings lay typically 10% from the measured ones, but small ones can be far off, and in four salts with nearly degenerate d orbitals Fe's Mössbauer splittings were mostly 1.6 to 3 times too large."}, "notes": ["The gradients are for atoms at rest. Vzz is the tensor's principal value of largest size. A coupling is the size of eQVzz/h, for the isotope's tabulated quadrupole moment Q (Stone, IAEA, INDC(NDS)-0833, 2021). A site's number counts its element's sites in the structure's order.", "Spin–orbit coupling is left out, which can move the gradients at and beside Te. In our tests it moved some heavy elements' by next to nothing, and Bi's in Bi₂Se₃ by over half.", "The gradients are those of the magnetic state, whose order, uneven filling of the orbitals or slight distortion can give a site a gradient or an asymmetry that the structure's symmetry forbids. Where it makes a site's atoms differ, the largest is given. An NQR line leaves out the hyperfine field of that order, which would split it.", "The remaining notes are on the crystal's structure and ground state.", "r²SCAN+rVV10 can give a metal moments that are too large, or that the real one lacks, and can choose the wrong order."], "caution": "The crystal's structure or ground state is in some doubt; see the notes after the results.", "structure": {"cell": {"a": 20.439, "b": 3.38, "c": 5.821, "beta": 95.53}, "sites": [["Cr", "2a", 0, 0.2429, 0], ["Mo", "2a", 0.3399, 0.2501, 0.4462], ["Mo", "2a", 0.6587, 0.25, 0.2197], ["Te", "2a", 0.0908, 0.2503, 0.3654], ["Te", "2a", 0.9093, 0.2501, 0.3039], ["Se", "2a", 0.2594, 0.25, 0.0853], ["Se", "2a", 0.4203, 0.25, 0.1397], ["Se", "2a", 0.5783, 0.25, 0.5262], ["Se", "2a", 0.7391, 0.2499, 0.5806]], "relaxed_in": "r²SCAN+rVV10", "starting_structure": "a calculated one from the Alexandria database"}, "values": {"sites": {"Cr": {"Vzz_1e21_V_per_m2": -1.81, "asymmetry": 0.38, "Vzz_axis": "at 46° to its shortest bond (to Te)", "isotope": "53Cr", "quadrupole_coupling_size_MHz": 6.58, "highest_NQR_line_MHz": 3.37}, "Mo1": {"Vzz_1e21_V_per_m2": -8.03, "asymmetry": 0.06, "isotope": "95Mo", "quadrupole_coupling_size_MHz": 4.27, "highest_NQR_line_MHz": 1.28}, "Mo2": {"Vzz_1e21_V_per_m2": -7.94, "asymmetry": 0.06, "isotope": "95Mo", "quadrupole_coupling_size_MHz": 4.23, "highest_NQR_line_MHz": 1.27}, "Te1": {"Vzz_1e21_V_per_m2": -24.8, "asymmetry": 0.17}, "Te2": {"Vzz_1e21_V_per_m2": -25.1, "asymmetry": 0.16}, "Se1": {"Vzz_1e21_V_per_m2": -10.8, "asymmetry": 0.0}, "Se2": {"Vzz_1e21_V_per_m2": -11.0, "asymmetry": 0.0}, "Se3": {"Vzz_1e21_V_per_m2": -11.0, "asymmetry": 0.0}, "Se4": {"Vzz_1e21_V_per_m2": -10.8, "asymmetry": 0.0}}}, "ground_state": {"method": "r²SCAN+rVV10", "program": "dft", "energy_above_hull_meV_per_atom": 78, "magnetic_order": "antiferromagnetic"}, "notes_on_the_results": {"notes": ["By Löwdin's projections, Cr's d orbitals hold 5.12 electrons, and dxy + dx²−y² − (dxz + dyz)/2 − dz² is 0.00, with z along the axis of Vzz. These counts move charge from anions to cations, so they compare only between sites with like neighbours, and to about 0.03 electron. A positive imbalance makes Vzz more positive, but uneven p orbitals, which aren't counted, often outweigh it.", "At Mo1, Mo2, Te1, Te2, Se1, Se2, Se3 and Se4, a coarser mesh of k-points may change the gradient by up to a quarter, or by 0.04 × 10²¹ V/m² where it is small.", "The remaining notes are on the crystal's structure and ground state.", "The crystal's structure is within 0.1 Å of space group R3m.", "The crystal's relaxation began in space group P3m1 with 9 atoms in the primitive cell, and didn't keep that symmetry.", "The ground state's bands, in r²SCAN+rVV10, touch or overlap only slightly, and that functional can close a real gap."]}, "run_times": {"this_property": ["r²SCAN+rVV10 single point with electric field gradients, 2 runs (36 atoms, spin-polarised): 3.1 min (70 k-points) and 6.5 min (140 k-points) on 16 vCPUs (AMD EPYC).", "r²SCAN+rVV10 single point (36 atoms, 112 k-points, spin-polarised): 5.5 min on 16 vCPUs (AMD EPYC).", "Together these used 4.0 vCPU-hours."]}}